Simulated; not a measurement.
{"formula": "Ba3ZnIr2O9", "space_group": "P6_3/mmc", "property": "altermagnetism and spin splitting", "method": {"name": "r²SCAN", "program": "dft", "known_error": "Its classing of a given order agreed with a second analysis for all 137 antiferromagnets in our tests, so it is as sure as the calculated order and structure."}, "notes": ["These values belong to the calculated collinear order, which may well not be the real one, and another order would have others.", "The values leave out spin–orbit coupling.", "The remaining notes are on the crystal's structure and ground state.", "The magnetic orders were compared without spin–orbit coupling, which is strong on Ir, and can change which is lowest.", "r²SCAN can choose the wrong magnetic order, or give one to a crystal that really has none."], "caution": "The crystal's structure or ground state is in some doubt; see the notes after the results.", "values": {"is_altermagnet": false, "largest_spin_moment_within_a_sphere_μB": 0.34, "best_other_order_less_best_altermagnet_meV_per_magnetic_atom": -28}, "structure": {"cell": {"a": 5.764, "c": 14.219}, "sites": [["Ba", "2b", 0, 0, 0.25], ["Ba", "4f", "1/3", "2/3", 0.0837], ["Zn", "2a", 0, 0, 0], ["Ir", "4f", "1/3", "2/3", 0.6607], ["O", "6h", 0.51, 0.02, 0.25], ["O", "12k", 0.1729, 0.3458, 0.5835]], "relaxed_in": "r²SCAN", "starting_structure": "a calculated one from the Materials Project"}, "ground_state": {"method": "r²SCAN", "program": "dft", "energy_above_hull_meV_per_atom": 9, "magnetic_order": "antiferromagnetic"}, "notes_on_the_results": {"notes": ["In the calculated order, spins are parallel out to 2.54 Å, and opposed in 1/3 of the Ir–Ir pairs at 5.65 Å and in 2/3 at 5.76 Å. The real crystal's pattern can be another.", "It isn't an altermagnet, since a translation takes one spin's atoms to the other's, which makes the two spins' bands the same at every k-point. Of the orders that were searched, the best altermagnet lies 28 meV per Ir higher. That compares the best order of each sort on the structure and k-points of the search's rougher runs, and so leaves out what each gains by relaxing.", "The remaining notes are on the crystal's structure and ground state.", "Without a U, the gap in r²SCAN of a compound with moments on an open d shell can be several times too narrow.", "By the formula's charges, its Ir has four 5d electrons, and in an octahedron spin–orbit coupling usually leaves such an ion with no moment (J = 0). So the real crystal may well have no moments on Ir, and no order of them. In our tests K₂OsBr₆ and Ba₂YIrO₆ kept their moments even with the coupling, though both are really non-magnetic (Warzanowski et al., doi:10.1103/PhysRevB.108.125120, 2023; and Hammerath et al., arXiv:1707.06027, 2017)."]}}